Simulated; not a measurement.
{"formula": "Sr5Fe4WO15", "space_group": "C2/m", "property": "magnetocrystalline anisotropy and orbital moments", "method": {"name": "r²SCAN with spin–orbit coupling, in the projected form, by second variation, without the spins' canting", "program": "dft", "known_error": "Our tests hardly cover such a crystal, and so don't give its error. r²SCAN has no unique form for spins that can tilt. On 60 random magnets with small cells, in the DFT code but with older PAW data and coarser k-meshes, the spin–orbit part in its multicollinear form, which we trust less, differed from the projected form's by a median of 21%, and had the other sign for 6."}, "notes": ["These values belong to the calculated collinear order, which may well not be the real one, and another order would have others.", "With so heavy an element, second variation can be a third off a self-consistent result.", "The anisotropy is for 0 K, and includes the dipolar energy. We haven't tested the orbital moments against measurements.", "The remaining notes are on the crystal's structure and ground state.", "In our tests on oxides, the gap in r²SCAN with a U missed measured ones by 0.5 eV on average, and was about as often too wide as too narrow.", "r²SCAN+U can choose the wrong magnetic order, or give one to a crystal that really has none."], "caution": "Some of these results are doubtful; see the notes after them.", "values": {"anisotropy_constant_MJ_per_m3": 0.018, "anisotropy_energy_meV_per_magnetic_atom": 0.0086, "easy_axis": "[0.31 0 1]", "hard_axis": "b", "direction_is_clear_of_the_known_error": false, "spin_magnetisation_T": 0.31, "orbital_moments_μB": {"spins along [0.31 0 1]": {"Fe1": 0.016, "Fe2": 0.013, "W": -0.001, "O1": 0.004, "O2": 0.002, "O4": 0.003, "O6": 0.001}, "spins along [2 0 −3]": {"Fe1": 0.013, "Fe2": 0.017, "W": -0.003, "O1": -0.001, "O2": 0.003, "O4": 0.0, "O6": 0.003}}}, "structure": {"cell": {"a": 16.584, "b": 5.522, "c": 6.779, "beta": 105.76}, "sites": [["Sr", "2a", 0, 0, 0], ["Sr", "4i", 0.2043, 0, 0.8066], ["Sr", "4i", 0.394, 0, 0.6033], ["Fe", "4i", 0.2032, 0, 0.2979], ["Fe", "4i", 0.3985, 0, 0.0904], ["W", "2c", 0, 0, 0.5], ["O", "2b", 0, 0.5, 0], ["O", "4f", 0.25, 0.25, 0.5], ["O", "4i", 0.0987, 0, 0.4082], ["O", "4i", 0.3039, 0, 0.1987], ["O", "8j", 0.0469, 0.2447, 0.6962], ["O", "8j", 0.1496, 0.2463, 0.1025]], "relaxed_in": "r²SCAN+U (U = 2.5 eV on Fe and 3 eV on W)", "starting_structure": "a guess, made by putting other elements into another crystal's structure, and relaxing or resizing it with learned potentials"}, "ground_state": {"method": "r²SCAN+U", "program": "dft", "energy_above_hull_meV_per_atom": 5, "magnetic_order": "ferrimagnetic", "kind_of_order_is_decided_in_this_method": false}, "notes_on_the_results": {"notes": ["In the calculated order, spins are opposed in half of the Fe1–Fe2 pairs at 3.87 Å and in none of the Fe2–Fe2 pairs at 3.88 Å. An element's sites are numbered as they come in the structure. The real crystal's pattern can be another.", "These values may be far off, even in sign, since it is an insulator whose Fe has 4 of one spin's d orbitals, and none of the other's, over 80% full.", "Spin–orbit coupling is added to the collinear state by second variation. In r²SCAN the spin moments within atomic spheres are Fe1 3.12 and −3.72; Fe2 3.58 and 3.39; O1 0.14; O2 0.06; O3 ±0.06; O4 0.08 and 0.03; O5 0.06; O6 0.10 and 0.02 μB. This calculation leaves out the U, so its moments and gap differ from the ground state's. Without spin–orbit coupling, and on a rough k-mesh, the gap is about 0.3 eV.", "The easiest direction comes out as [0.31 0 1]. Spins along [2 0 −3] cost 0.0086 meV per magnetic atom more, and along b, the hardest, 0.0113. The barrier between the first two is K = 0.0184 MJ/m³, to within about 0.0266 from the k-points and their smearing. K is too near its error, so which direction is easier isn't settled.", "In meV per magnetic atom, the energy along [2 0 −3] less that along [0.31 0 1] is made of +0.0254 from spin–orbit coupling in second variation and −0.0168 from the dipolar fields between the atoms (without a sample's shape). Half the change in each element's spin–orbit energy is Sr −0.0003, Fe +0.0261, W +0.0068, O −0.0064. That splits what two elements cause together equally between them, and would add up to the first part if second order were exact.", "Orbital moments are means over a site's atoms, projected on orthogonalised (Löwdin) atomic orbitals, in second variation, and positive where parallel to the atom's spin.", "The anisotropy field 2|K|/M would be 0.149 T and the hardness 0.49, but no field, magnetic hardness or energy product is given as a value, since K's sign isn't settled.", "The dipolar part is summed over the spin density of the run without spin–orbit coupling. It leaves out each atom's field on itself, taking an atom to be all the points that lie nearest to it.", "In its projected form, r²SCAN sees the spin density only along the direction that is being tested, so a tilt of the spins away from that direction has no exchange field. Symmetry lets the spins cant when they lie along some of these directions. The projected form leaves out the energy of that canting, which can exceed the whole anisotropy, and reverse its sign. Second variation in the multicollinear form, which includes canting but can also give an ion a false anisotropy, above all one of spin ½, would make the whole energy along [2 0 −3] less that along [0.31 0 1] +0.077 meV per magnetic atom, in place of +0.009.", "The finest k-mesh has 480 points, with a smearing of 0.05 eV. The directions are compared by their free energies at that smearing. The PAW data and the cutoff, of 594 eV, are the defaults of the DFT code.", "The remaining notes are on the crystal's structure and ground state.", "The magnetic order is undecided, since the lowest states are too close to rank with confidence.", "In its magnetic order, a distortion shifts atoms by up to 0.08 Å, which is averaged out in the structure that is given."]}, "run_times": {"this_property": ["r²SCAN single point (25 atoms, 60 k-points, spin-polarised): 48 s on 8 vCPUs (Intel Xeon).", "NumPy and SciPy, dipolar sum over the spin density: 21 s on 8 vCPUs (Intel Xeon).", "r²SCAN single point with force-theorem magnetic anisotropy, continued from the converged state, 2 runs (25 atoms, 60 k-points, 480-point k-mesh for the non-self-consistent bands, spin-polarised): 7.9 to 8.7 min each on 8 vCPUs (Intel Xeon).", "Together these used 2.4 vCPU-hours."]}}